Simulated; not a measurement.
{"material": "amorphous Si₁₃Sb₇Te₈₀", "family": "selector and phase-change alloys", "design": {"base": "Te", "second": "Sb", "second_percent": 7, "third": "Si", "third_percent": 13, "fourth": null, "fourth_percent": 0}, "nominal_atomic_percent": {"Sb": 7.0, "Si": 13.0, "Te": 80.0}, "method": "One cell of this glass, which learned potentials quenched from the melt and DFT then relaxed. One cell's values scatter about the glass's. The melts were cooled under a load, which was chosen to bring six trial glasses near their measured densities. So fast a quench leaves more disorder than a real glass has, and the composition may really crystallise or unmix. VASP then calculated the cells in r²SCAN+rVV10 at one k-point, without spin. A cell counts as relaxed if no force is over 0.15 eV/Å. A learned potential proposes how the ions follow a strain or a field, and directions in which it slides are pinned. That can leave one cell's modulus a fifth too high. The moduli are Voigt's averages, an upper bound. Neighbours are counted within 0.4 Å of the sum of their covalent radii but not across four-membered rings, and their means are over the atoms. The mean bond length averages each kind of bond's median. The formation energy is from the elements' crystals and molecules, whose runs had their own cutoff and k-meshes, with no correction. The electrons' responses are plain r²SCAN's. The spectrum is of independent electrons on a finer mesh, with the empty bands raised by HSE06's shift. Tauc's line is fitted where α is 100,000 to 400,000 per cm. The index is at 1550 nm, from that spectrum alone. The index leaves out the defects' absorption, below the Tauc gap or under 0.25 eV in r²SCAN. A nearly gapless cell's index can be a fifth from the others'.", "check_against_measurements": {"summary": "Against measurements on chalcogenide films and glasses, this method's mean error, and its root-mean-square error in a change, were: density 3% low and 4% (32 cases, and 1 with no value); Young's modulus 14% low and 20% (32 cases); index 7% high and 11% (18 cases); dielectric constant κ 4% high and 24% (8 cases, and 2 with no value); Tauc gap 22% low and 29% (27 cases). Over amorphous materials of all sorts, they were 1% high and 2% for 50 bond lengths, and 1% high and 13% for 53 coordination numbers. Between like materials the Tauc gap did no better than predicting no change. There were too few cases to judge dielectric constant κ. No formation energy or thermal conductivity was compared.", "properties": {"density": {"bar": "met", "least_change_taken_as_resolved": "10%"}, "Young's modulus": {"bar": "missed, with an error in a change of 20%, against a bar of 13% and 44% for predicting no change", "least_change_taken_as_resolved": "22%"}, "refractive index": {"bar": "missed, with an error in a change of 11%, against a bar of 3.5% and 22% for predicting no change", "least_change_taken_as_resolved": "13%"}, "mean bond length": {"bar": "missed, with an error in a change of 2.7% among films, against a bar of 2% and 22% for predicting no change", "least_change_taken_as_resolved": "4%"}, "mean coordination number": {"bar": "missed, with an error in a change of 13% (15% among films), against a bar of 10% and 69% for predicting no change", "least_change_taken_as_resolved": "17%"}}, "failed": {"Tauc gap, between like materials": "an error in a change of 29%, against a bar of 9% and 24% for predicting no change"}}, "atoms_in_the_cell": {"Sb": 8, "Si": 13, "Te": 81}, "density_g_per_cm3": 5.257, "youngs_modulus_gpa": 18.607, "mean_coordination": 2.412, "mean_bond_length_angstrom": 2.715, "formation_energy_ev_per_atom": 0.058, "refractive_index": 4.338, "tauc_gap_ev": 0.732, "bulk_modulus_gpa": 14.405, "shear_modulus_gpa": 7.242, "hse06_gap_between_levels_at_gamma_ev": 0.466, "failures": ["It gave no response to a field. Its Born charges missed their sum rule by over 0.1 e an atom, as a stalled run's can, and it is left out."], "structure_from_the_learned_potential": {"cubic_cell_side_angstrom": 15.247, "positions_angstrom": {"Sb": [[14.247, 7.971, 5.903], [12.69, 13.839, 4.244], [2.201, 3.725, 12.013], [10.462, 6.604, 7.865], [3.392, 14.872, 3.223], [11.646, 4.351, 4.855], [1.314, 0.488, 14.449], [2.848, 9.765, 6.907]], "Si": [[6.806, 1.791, 3.962], [13.454, 2.691, 12.763], [4.627, 12.303, 12.159], [14.087, 3.918, 14.665], [8.565, 0.36, 10.279], [11.877, 12.909, 0.812], [9.742, 0.028, 2.496], [10.198, 12.165, 10.495], [6.634, 4.88, 0.143], [11.225, 9.53, 12.099], [9.345, 2.165, 8.964], [3.662, 12.362, 0.582], [5.495, 2.928, 2.397]], "Te": [[6.605, 1.188, 11.625], [9.478, 12.2, 0.379], [8.12, 7.535, 11.525], [7.007, 11.453, 2.559], [1.234, 3.281, 15.138], [8.282, 14.672, 0.54], [7.263, 14.019, 8.772], [9.355, 1.059, 6.708], [13.876, 6.413, 14.632], [5.353, 10.889, 10.197], [11.125, 9.078, 6.694], [12.26, 9.739, 14.416], [2.573, 0.833, 11.877], [10.41, 14.459, 11.573], [0.139, 1.9, 8.182], [5.246, 7.257, 8.503], [13.889, 7.65, 2.892], [9.822, 13.611, 4.363], [14.865, 4.712, 3.326], [3.947, 1.329, 8.874], [1.94, 6.812, 11.914], [14.692, 1.864, 3.99], [1.158, 12.078, 0.925], [1.58, 9.108, 14.822], [1.013, 10.34, 4.781], [4.946, 5.907, 13.797], [0.512, 14.583, 2.235], [0.971, 11.007, 8.852], [9.337, 12.303, 8.116], [3.772, 4.031, 9.602], [9.125, 2.419, 3.098], [5.247, 8.451, 11.602], [12.737, 3.809, 1.579], [1.976, 8.224, 3.188], [6.383, 13.959, 12.908], [3.748, 7.627, 0.575], [4.864, 8.72, 4.692], [1.56, 6.364, 8.754], [14.897, 14.932, 9.691], [7.75, 4.747, 11.827], [7.118, 10.12, 5.876], [8.899, 10.597, 12.023], [7.708, 8.534, 8.164], [9.485, 8.899, 4.143], [13.029, 12.351, 13.883], [4.209, 11.521, 2.888], [13.092, 5.501, 7.041], [13.881, 0.326, 13.393], [6.321, 14.645, 4.231], [1.428, 6.355, 5.859], [11.164, 7.133, 11.48], [14.387, 7.172, 12.017], [5.271, 6.227, 5.847], [12.947, 11.517, 2.624], [13.394, 12.205, 6.477], [2.357, 13.607, 8.158], [11.704, 2.864, 9.267], [6.246, 3.043, 6.1], [6.023, 5.415, 2.548], [14.818, 3.657, 10.85], [14.822, 8.396, 8.909], [3.621, 1.94, 6.15], [3.101, 2.495, 2.99], [6.184, 2.396, 0.003], [11.974, 1.665, 5.997], [9.043, 5.596, 14.958], [7.613, 8.874, 1.814], [12.438, 11.012, 10.42], [10.191, 3.081, 14.996], [7.555, 3.988, 9.139], [4.267, 12.227, 6.663], [1.657, 10.107, 12.168], [4.261, 14.797, 0.514], [2.183, 12.906, 12.28], [12.022, 0.143, 1.363], [9.146, 5.126, 5.832], [12.608, 14.029, 8.39], [5.169, 11.024, 14.28], [0.863, 0.294, 5.927], [11.173, 7.015, 2.815], [11.046, 3.129, 12.122]]}}, "structure_relaxed_by_dft": {"cubic_cell_side_angstrom": 15.45, "positions_angstrom": {"Sb": [[14.037, 8.11, 5.939], [12.855, 13.851, 4.398], [2.229, 3.452, 12.027], [10.373, 6.723, 7.904], [3.319, 14.957, 3.205], [11.64, 4.415, 4.88], [1.222, 0.274, 14.492], [2.959, 10.229, 7.281]], "Si": [[6.846, 1.615, 3.909], [13.712, 2.799, 12.964], [4.648, 12.519, 12.267], [14.543, 3.899, 14.841], [8.579, 0.456, 10.456], [12.053, 13.012, 0.861], [9.873, 15.322, 2.555], [10.352, 12.466, 10.712], [6.638, 4.923, 0.299], [11.618, 9.786, 12.164], [9.342, 2.253, 9.147], [3.673, 12.516, 0.493], [5.503, 2.787, 2.399]], "Te": [[6.541, 1.248, 11.719], [9.675, 12.185, 0.625], [8.489, 7.723, 11.695], [6.999, 11.431, 2.675], [1.421, 3.038, 15.274], [8.456, 14.641, 0.586], [7.352, 14.262, 8.967], [9.431, 1.1, 6.893], [14.603, 6.408, 14.758], [5.319, 11.047, 10.278], [11.177, 9.124, 6.601], [12.724, 9.9, 14.463], [2.506, 0.618, 11.851], [10.453, 14.794, 11.734], [0.053, 1.996, 8.009], [5.427, 7.452, 8.794], [13.908, 7.795, 2.983], [9.97, 13.8, 4.559], [14.89, 4.79, 3.281], [3.992, 1.157, 8.88], [2.367, 6.653, 11.583], [14.677, 1.881, 3.788], [1.175, 12.163, 1.064], [1.81, 9.014, 15.351], [1.024, 10.562, 5.143], [5.257, 6.509, 14.329], [0.493, 14.729, 2.061], [1.132, 11.398, 9.238], [9.431, 12.554, 8.359], [3.475, 3.828, 9.475], [9.192, 2.277, 3.022], [5.727, 8.82, 11.927], [13.012, 3.811, 1.409], [2.008, 8.284, 3.87], [6.319, 14.227, 13.071], [4.417, 8.406, 0.797], [4.994, 8.883, 4.965], [1.623, 6.84, 8.83], [14.99, 15.271, 9.652], [7.869, 4.968, 11.929], [7.414, 10.138, 5.945], [9.257, 10.797, 12.282], [7.941, 8.664, 8.33], [9.518, 8.734, 4.005], [13.27, 12.594, 14.146], [4.185, 11.512, 2.757], [13.14, 5.591, 7.019], [13.937, 0.373, 13.479], [6.322, 14.697, 4.265], [1.121, 6.38, 5.687], [11.672, 7.451, 11.368], [15.087, 7.174, 12.166], [5.225, 6.432, 6.212], [13.103, 11.623, 2.698], [13.604, 12.238, 6.628], [2.158, 13.995, 8.216], [11.802, 2.758, 9.387], [6.273, 2.947, 6.018], [6.065, 5.241, 2.738], [15.02, 3.659, 10.979], [15.142, 8.838, 9.024], [3.682, 1.862, 6.063], [3.071, 2.374, 3.029], [6.027, 2.492, 15.371], [12.075, 1.954, 6.578], [9.137, 5.387, 15.348], [7.635, 8.864, 1.709], [12.662, 11.437, 10.521], [10.072, 2.846, 14.837], [7.659, 4.162, 9.274], [4.279, 12.666, 6.815], [1.469, 10.183, 12.847], [4.236, 14.976, 0.494], [2.162, 12.912, 12.647], [12.185, 0.023, 1.495], [9.152, 5.254, 5.82], [12.738, 14.207, 8.375], [5.303, 11.27, 14.375], [0.647, 0.447, 5.74], [11.31, 6.998, 2.559], [11.359, 3.644, 12.414]]}}, "run_times": ["melt and quench on a learned NEP in LAMMPS, and an anneal on PET-MAD-S 1.6, 6 runs (97 to 102 atoms): 849 to 942 s each on 4 vCPUs (AMD EPYC).", "r²SCAN+rVV10 relaxation in VASP, 6 runs (97 to 102 atoms): 1,300 to 3,199 s each on 16 vCPUs (AMD EPYC).", "r²SCAN response to a field in VASP, with no result, 2 runs: 87 to 128 s each on 16 vCPUs (AMD EPYC, Intel Xeon).", "r²SCAN+rVV10 elastic constants in VASP, 5 runs (97 to 102 atoms): 884 to 1,965 s each on 16 vCPUs (AMD EPYC).", "HSE06 levels in VASP, 4 runs (97 to 102 atoms): 167 to 258 s each on 16 vCPUs (AMD EPYC, Intel Xeon).", "r²SCAN optical spectrum in VASP, 4 runs (97 to 102 atoms): 517 to 844 s each on 16 vCPUs (AMD EPYC, Intel Xeon).", "r²SCAN response to a field in VASP, 2 runs (98 to 102 atoms): 7,586 to 18,657 s each on 16 vCPUs (AMD EPYC).", "r²SCAN+rVV10 force constants in VASP (98 atoms): 1,052 s on 16 vCPUs (AMD EPYC)."]}